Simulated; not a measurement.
{"formula": "Y5Pt2Ge5", "space_group": "C2/m", "property": "Bader charges", "method": {"name": "r²SCAN, with Bader's analysis of the density", "program": "our DFT code", "known_error": "In our tests on over 100 crystals, our DFT code's and VASP's mean charges of an element differed by 0.01 e in the median, and by about 0.3 e at most, in perchlorates, where our DFT code's match a calculation with all the electrons."}, "notes": ["Sites are numbered by element in the order of the structure's list, and are given only where an element's atoms differ by 0.05 e or more.", "A Bader charge is not an oxidation state: in a salt it's usually smaller, and in an alloy it also counts how the atoms share the space.", "Our own script averages the atoms' charges, and gives any maximum of the density on a bond between two like atoms of a non-metal or metalloid to those atoms.", "Electrons between the atoms, as in an electride, count as an atom's unless the density has a maximum there.", "The values leave out spin–orbit coupling."], "structure": {"cell": {"a": 15.086, "b": 4.247, "c": 10.939, "beta": 130.98}, "sites": [["Y", "2a", 0, 0, 0], ["Y", "4i", 0.1124, 0, 0.42], ["Y", "4i", 0.1984, 0, 0.8232], ["Pt", "4i", 0.36, 0, 0.7467], ["Ge", "2d", 0, 0.5, 0.5], ["Ge", "4i", 0.2535, 0, 0.3105], ["Ge", "4i", 0.4373, 0, 0.1652]], "relaxed_in": "r²SCAN", "starting_structure": "a calculated one from the Alexandria database"}, "values": {"mean_charges_e": {"Y": 1.71, "Pt": -1.57, "Ge": -1.08}, "charges_of_unlike_sites_e": {"Y1": 1.82, "Y2": 1.72, "Y3": 1.65, "Ge1": -0.91, "Ge2": -0.91, "Ge3": -1.34}, "mean_basin_volumes_Å3": {"Y": 16.0, "Pt": 25.6, "Ge": 26.6}}, "ground_state": {"method": "r²SCAN", "program": "our DFT code", "energy_above_hull_meV_per_atom": 94, "magnetic_order": "none"}, "run_times": {"this_property": ["Our DFT code, r²SCAN single point with Bader charges (12 atoms, 375 k-points): 25 s on 16 vCPUs (Intel Xeon)."]}}